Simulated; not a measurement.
{"formula": "Mg3Fe2O7", "space_group": "Cmc2_1", "property": "surface energy and band edges", "of": {"face": "(1 0 0)", "termination": "O, with Mg at 0.25 Å beneath it as cut"}, "method": {"name": "r²SCAN+U (U = 2.5 eV on Fe) on a slab, with HSE06 for the band edges that are marked so", "program": "dft", "known_error": "Magnets with a gap are untested, and on ten faces of other crystals ionisation energies were on average 0.8 eV too low in r²SCAN and 0.4 eV off in HSE06, and up to 1.7 and 1.1 too low. No slab in those tests had a U."}, "notes": ["The slab was started in the crystal's magnetic order, and no other was tried at the face.", "The moments are sizes, for each element's outermost atoms, however deep those lie. Each is within a sphere whose radius is about 0.4 of its atom's shortest bond, so a change in that bond at the face changes the value by that alone.", "The cut breaks 14.7 Mg–O (2.01 Å) bonds per nm², for the two new faces together.", "In the slab's middle, the orbitals that have a U started from the crystal's own filling. Near its faces they went on from a thinner slab's, which had started from that too. The free atoms were slightly shaken. The outer ions' other fillings weren't searched, and one may lie lower.", "The slab is bare and stoichiometric. A learned potential (PET-OMat) chose its cut and starting positions, from which r²SCAN+U relaxed it, with its middle held. A reconstruction may have been missed.", "The remaining notes are on the crystal's structure and ground state.", "In our tests on oxides, the gap in r²SCAN with a U missed measured ones by 0.5 eV on average, and was about as often too wide as too narrow.", "r²SCAN+U can choose the wrong magnetic order, or give one to a crystal that really has none."], "caution": "Some of these results are doubtful; see the notes after them.", "values": {"surface_energy_J_per_m2": 1.15, "ionisation_energy_eV": 5.36, "electron_affinity_eV": 4.82, "ionisation_energy_hse06_eV": 5.93, "electron_affinity_hse06_eV": 4.43, "gap_at_face_eV": 0.53, "tensile_surface_stress_averaged_over_directions_N_per_m": -0.3, "outer_atoms_move_out_from_slab_middle_A": {"O": -0.05}, "moment_within_spheres_of_topmost_atoms_μB": {"Fe": 3.27}, "their_moment_within_spheres_in_the_crystal_μB": {"Fe": 3.31}}, "structure": {"cell": {"a": 17.212, "b": 5.037, "c": 5.397}, "sites": [["Mg", "4a", 0, 0.2392, 0], ["Mg", "8b", 0.1912, 0.2436, 0.1574], ["Fe", "8b", 0.1047, 0.248, 0.579], ["O", "4a", 0, 0.378, 0.6278], ["O", "8b", 0.0783, 0.0613, 0.2384], ["O", "8b", 0.1324, 0.4535, 0.8868], ["O", "8b", 0.2056, 0.129, 0.528]], "relaxed_in": "r²SCAN+U (U = 2.5 eV on Fe)", "starting_structure": "a calculated one from the Alexandria database", "slab": {"atoms": 144, "thickness_A": 25.8, "surface_cell": {"a": 5.4, "b": 10.07, "gamma": 90.0}}}, "ground_state": {"method": "r²SCAN+U", "program": "dft", "energy_above_hull_meV_per_atom": 103, "magnetic_order": "antiferromagnetic"}, "notes_on_the_results": {"notes": ["In HSE06 the crystal and the slab may have their open shells in different states, so its band edges are less sure.", "Another cut of this face gives 1.16 J/m², as the mean of its two sides."]}, "run_times": {"this_property": ["The learned potential PET-OMat, first guess at the structure, which DFT may not use (48 atoms): 10 s on 4 vCPUs (AMD EPYC).", "The learned potential PET-OMat, screening and relaxations of candidate slabs, 6 runs: from 18 s (at most 96 atoms) to 8.6 min (at most 200 atoms, 1 face) on 16 vCPUs, summing to 24 min.", "r²SCAN+U single point, 20 runs (spin-polarised): from 39 s (48 atoms, 96 k-points) to 37 min (240 atoms, 9 k-points, cell with vacuum) on 16 vCPUs, summing to 2.9 h.", "r²SCAN+U single point, 6 runs (spin-polarised, cell with vacuum): from 19 min (144 atoms, 66 k-points) to 55 min (240 atoms, 36 k-points) on 32 vCPUs (Intel Xeon), summing to 3.5 h.", "r²SCAN+U relaxation in a fixed cell, 11 runs (spin-polarised): from 4.1 min (48 atoms, 72 k-points, 5 steps) to 27 min (144 atoms, 9 k-points, cell with vacuum, 8 steps) on 16 vCPUs, summing to 1.9 h.", "r²SCAN+U relaxation in a fixed cell, 4 runs (spin-polarised): from 12 min (48 atoms, 540 k-points, 7 steps) to 51 min (240 atoms, 16 k-points, cell with vacuum, 8 steps) on 32 vCPUs (Intel Xeon), summing to 1.8 h.", "r²SCAN+U single point with band energies, 2 runs (spin-polarised, cell with vacuum): 47 min (144 atoms, 66 k-points, bands at 22 k-points) and 51 min (240 atoms, 36 k-points, bands at 14 k-points) on 32 vCPUs (Intel Xeon).", "r²SCAN+U single point with band energies, 4 runs (spin-polarised): from 18 s (48 atoms, 16 k-points, bands at 1 k-point) to 10 min (144 atoms, 24 k-points, bands at 29 k-points, cell with vacuum) on 16 vCPUs, summing to 18 min.", "HSE06 single point with band energies (48 atoms, 16 k-points, bands at 1 k-point, spin-polarised): 2.4 min on 32 vCPUs (Intel Xeon).", "HSE06 single point, with its SCF unconverged, 2 runs (96 atoms, spin-polarised, cell with vacuum): 38 min (8 k-points) and 43 min (6 k-points) on 32 vCPUs (Intel Xeon).", "HSE06 single point, unfinished (96 atoms, 8 k-points, spin-polarised, cell with vacuum): 19 h on 32 vCPUs (Intel Xeon).", "HSE06 single point, 2 runs (96 atoms, 6 k-points, spin-polarised, cell with vacuum): 3.0 to 3.5 h each on 32 vCPUs (Intel Xeon).", "Together these used 1160 vCPU-hours.", "These runs were for 6 cuts of its faces together."]}}